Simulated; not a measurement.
{"formula": "ScCo2Zn4", "space_group": "I4/mmm", "property": "relaxed structure and formation energy", "method": {"name": "r²SCAN", "program": "dft", "known_error": "On magnetic metals in our tests, it missed measured formation enthalpies by 0.08 eV per atom and volumes by 2% on average. Its competing phases and elements may have used any of our builds. Put on one zero, their energies agreed within 0.13 meV per atom in nine of ten, but about one magnetic run in fifty ended in another state."}, "notes": ["A learned potential took the relaxation's first steps, and DFT finished it. No distortion of lower symmetry was looked for, except any that an order of spins or orbitals brings, so the crystal may be unstable against one.", "The hull is built from a list of measured and predicted phases of these elements, in the same method. Most of those were relaxed by a learned potential and then loosely by DFT, which in a few left the potential's cell as it was.", "In our tests the cohesive energies of 22 transition metals missed by 0.4 eV per atom on average, and a compound carries its elements' errors in proportion.", "The states at the Fermi level are averaged over about 0.1 eV.", "The formation energy is relative to hcp Sc (ferromagnetic in r²SCAN, unlike the real metal; the moments lower that metal by about 40 meV per Sc atom), ferromagnetic fcc Co (lower in r²SCAN than its usual form) and hcp Zn.", "Our list of phases has no other structure of this formula, so none was compared.", "r²SCAN puts the magnetic metals Cr, Fe and Co too low in energy beside many of their compounds, so one that has been made can seem unstable, most of all where that element is among its competing phases. In our tests, the formation energies of CoSb, Co₂P, Zr₂Co, HfCo₂, FeGe, FeSi and Cr₃Si lay about 0.1 to 0.2 eV per atom above measured ones, but those of Pt's alloys with Cr or Fe (CrPt₃, FePt, FePt₃ and Fe₃Pt) lay about as far below.", "r²SCAN can give a metal moments that are too large, or that the real one lacks, and can choose the wrong order."], "structure": {"cell": {"a": 6.331, "c": 4.826}, "sites": [["Sc", "2a", 0, 0, 0], ["Co", "4d", 0, 0.5, 0.25], ["Zn", "8h", 0.3049, 0.3049, 0]], "relaxed_in": "r²SCAN", "before_relaxation": {"source": "a calculated one from the Alexandria database", "space_group": "I4/mmm", "cell": {"a": 6.362, "c": 4.893}, "sites": [["Sc", "2a", 0, 0, 0], ["Co", "4d", 0, 0.5, 0.25], ["Zn", "8h", 0.3037, 0.3037, 0]]}}, "values": {"formation_energy_eV_per_atom": -0.202, "energy_above_hull_meV_per_atom": 20, "cohesive_energy_eV_per_atom": 2.97, "band_gap_eV": 0.0, "states_at_fermi_level_per_eV_per_atom": 0.43, "unenhanced_sommerfeld_coefficient_mJ_per_K2_per_mol_of_atoms": 1.0, "density_g_per_cm3": 7.29, "volume_Å3_per_atom": 13.82, "magnetic_order": "antiferromagnetic", "kind_of_order_is_decided_in_this_method": true, "net_moment_μB_per_formula_unit": 0.0, "dimensions_of_bonding": 3, "is_polar": false, "nearest_neighbours_Å": {"Co–Co": 2.41, "Zn–Zn": 2.47, "Sc–Zn": 2.73}, "neighbours": {"Sc": "12 Zn (4 at 2.73 and 8 at 2.98 Å)", "Co": "2 Co at 2.41 Å and 8 Zn at 2.59 Å", "Zn": "4 Zn (2 at 2.47 and 2 at 2.61 Å), 4 Co at 2.59 Å and 3 Sc (1 at 2.73 and 2 at 2.98 Å)"}, "shortest_distances_of_other_pairs_Å": {"Sc–Co": 3.39}, "lowest_mixture_of_other_formulas": [{"formula": "ScZn3", "space_group": "Pnma", "share_of_atoms": 0.357, "formation_energy_eV_per_atom": -0.359, "structure_is_by_analogy": true}, {"formula": "Sc3Zn17", "space_group": "Im-3", "share_of_atoms": 0.357, "formation_energy_eV_per_atom": -0.263, "structure_is_from": "the Materials Project"}, {"formula": "Co", "share_of_atoms": 0.286}], "energy_above_that_mixture_meV_per_atom": 20}, "run_times": {"relaxation_and_ground_state": ["The learned potential PET-OMat, first guess at the structure, which DFT may not use (7 atoms): 10 s on 4 vCPUs (AMD EPYC).", "r²SCAN single point, 6 runs: from 7 s (7 atoms, 96 k-points, spin-polarised) to 27 s (7 atoms, 1,280 k-points, spin-polarised) on 4 vCPUs (AMD EPYC), summing to 96 s.", "r²SCAN single point, 12 runs (spin-polarised): from 11 s (28 atoms, 128 k-points, light settings) to 59 s (28 atoms, 320 k-points) on 16 vCPUs, summing to 4.8 min.", "r²SCAN relaxation, 4 runs (spin-polarised): from 9 s (7 atoms, 360 k-points, 5 steps) to 45 s (28 atoms, 120 k-points, 5 steps) on 16 vCPUs (AMD EPYC), summing to 79 s.", "r²SCAN single point, 2 runs (spin-polarised, light settings): 36 s (7 atoms, 8×8×8 k-mesh) and 54 s (14 atoms, 256 k-points) on 4 vCPUs (AMD EPYC).", "r²SCAN single point with band energies (28 atoms, 320 k-points, bands at 136 k-points, spin-polarised): 2.0 min on 16 vCPUs (AMD EPYC).", "Together these used 2.4 vCPU-hours."]}}